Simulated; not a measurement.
{"series": "Selective deposition: Hf(OtBu)₄ [tetrakis(tert-butoxo)hafnium], after each inhibitor, on two surfaces. The first is bare Cu(111), and the second is amorphous SiO₂ with 4.1 OH per nm²", "what_changes": "the inhibitor", "about": "These values are gathered from the members' own records, and the series may have further members that aren't given here. A pair of members is compared in the methods that have both. The methods disagree on it if two put it in opposite orders, each by more than any stated margin, and it's otherwise too close to tell if one is within that margin. Signs are counted likewise. A percentage is null where the mean size is within the margin. Agreement between methods doesn't show that they're right.", "quantities": [{"quantity": "the inhibitor's binding energy on the first clean surface less that on the second, in eV, which is negative where the first binds it more strongly", "methods_and_checks": ["Plane-wave PAW DFT, on periodic slabs. Learned potentials quenched any glass and proposed the poses and paths, and r²SCAN+rVV10 refined the lowest, so it gives the structures, bond lengths and charges. The other functionals' energies are single points on those structures, with hybrids only where the slab has a gap. A lower pose or path may exist, and only a few sorts of first reaction were searched. This method's transition states missed our check against measurements: r²SCAN+rVV10 put 18 of 19, mostly of small molecules on silicon and metals, lower against the gas than experiments do, and was off by 0.38 eV on average (76% of their mean size, or 3.7 decades in a rate at 250 °C), and rev-vdW-DF2 by 0.30 eV (59%). A second check judged r²SCAN+rVV10's mean errors by pass marks that we fixed beforehand. Its measurements are mostly of small molecules, and its desorptions mostly of weakly bound ones, near 200 K. The 55 free-energy barriers to desorption from metals were 22% off, mostly too high, which passes, but is no better than guessing one value for all (rev-vdW-DF2 was 30% off, mostly too low, and misses). Without Au and Ag r²SCAN+rVV10's error is 32%, which would miss. The 31 on bare oxides and graphite were 18% off, which passes (rev-vdW-DF2 was 29% off, and misses). The 20 prefactors of desorption were 1.5 decades off, mostly too high, which only just passes, but is no better than guessing one value for all. The 16 free-energy barriers to a first reaction on metals were 26% off, mostly too low, which misses (rev-vdW-DF2 was 26% off, mostly too low, and misses). The 14 free-energy barriers to a layer's decomposition on metals were 51% off, mostly too high, which misses, and is no better than guessing one value for all (rev-vdW-DF2 was 50% off, and misses). The worst was four times too high, in a perfect layer that left its fragments no free site, and 3 more layers gave no value. The 10 chances that a precursor reacts at a collision were 4.2 decades off, too high in 8, which misses, and is no better than guessing one value for all (rev-vdW-DF2 was 4.0 decades off, too high in 8, and misses). About half of those references are our estimates from the dose that saturates a face, whereas the calculation is for its best site. The 12 chances that H₂ or CH₄ reacts at a collision with a metal were 1.6 decades off, too high in 12, which passes (rev-vdW-DF2 was 1.0 decades off, too high in 10, and passes). The 43 full layers' densities were 27% off, which misses. On metals the outcome was right for 42 of 43 molecules that react on heating, and 18 of 27 that leave whole, which misses. Another 5 of its slowest cases hadn't ended. No rate was checked for a precursor of Mo, Ru or Hf, on a native oxide, or for any precursor on a layer. These are calculated steps on ideal slabs, and no forecast of whether or where a film grows, even where the methods agree. A rule that we built on such steps called 22 of 50 published cases of selective deposition rightly (44%), where always saying “no selectivity” gets 25."], "members": [{"member": "AcOH [acetic acid]", "r²SCAN+rVV10": 0.43, "rev-vdW-DF2": 0.58, "optB88-vdW": 0.66}, {"member": "Si(nPr)(OMe)₃ [trimethoxy(propyl)silane]", "r²SCAN+rVV10": 0.14, "rev-vdW-DF2": 0.47, "optB88-vdW": 0.61}, {"member": "SiMe₂(NMe₂)₂ [bis(dimethylamino)dimethylsilane]", "r²SCAN+rVV10": 0.14, "rev-vdW-DF2": 0.46, "optB88-vdW": 0.51}, {"member": "SiMe₃(NMe₂) [(dimethylamino)trimethylsilane]", "r²SCAN+rVV10": 0.15, "rev-vdW-DF2": 0.4, "optB88-vdW": 0.49}]}]}